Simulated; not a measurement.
{"formula": "Sr2RhIrGe2", "space_group": "Ibam", "property": "Bader charges", "method": {"name": "r²SCAN+rVV10, with Bader's analysis of the density", "program": "our DFT code", "known_error": "In our tests on over 100 crystals, our DFT code's and VASP's mean charges of an element differed by 0.01 e in the median, and by about 0.3 e at most, in perchlorates, where our DFT code's match a calculation with all the electrons."}, "notes": ["A Bader charge is not an oxidation state: in a salt it's usually smaller, and in an alloy it also counts how the atoms share the space.", "Our own script averages the atoms' charges, and gives any maximum of the density on a bond between two like atoms of a non-metal or metalloid to those atoms.", "Electrons between the atoms, as in an electride, count as an atom's unless the density has a maximum there.", "The values leave out spin–orbit coupling."], "values": {"mean_charges_e": {"Sr": 1.23, "Rh": -0.59, "Ir": -0.92, "Ge": -0.48}, "mean_basin_volumes_Å3": {"Sr": 24.5, "Rh": 18.9, "Ir": 21.4, "Ge": 28.6}}, "structure": {"cell": {"a": 5.876, "b": 16.982, "c": 5.874}, "sites": [["Sr", "8j", 0.2492, 0.1539, 0], ["Rh", "4a", 0, 0, 0.25], ["Ir", "4b", 0.5, 0, 0.25], ["Ge", "8j", 0.2494, 0.4218, 0]], "relaxed_in": "r²SCAN+rVV10", "starting_structure": "a calculated one from the Alexandria database"}, "ground_state": {"method": "r²SCAN+rVV10", "program": "our DFT code", "energy_above_hull_meV_per_atom": 13, "magnetic_order": "none"}, "run_times": {"this_property": ["Our DFT code, r²SCAN+rVV10 single point with Bader charges (12 atoms, 288 k-points): 21 s on 16 vCPUs (AMD EPYC)."]}}